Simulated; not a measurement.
{"formula": "SrCaIr2N2", "space_group": "P-4m2", "property": "Mössbauer parameters", "of": {"nucleus": "193Ir"}, "method": {"name": "r²SCAN", "program": "dft", "known_error": "These runs use's own PAW data, which differ from the ground state's."}, "notes": ["Spin–orbit coupling is left out, which can move the gradients at and beside Ir. In our tests it moved some heavy elements' by next to nothing, and Bi's in Bi₂Se₃ by over half."], "structure": {"cell": {"a": 3.732, "c": 7.56}, "sites": [["Sr", "1a", 0, 0, 0], ["Ca", "1d", 0, 0, 0.5], ["Ir", "2f", 0.5, 0.5, 0.2693], ["N", "2g", 0, 0.5, 0.2675]], "relaxed_in": "r²SCAN", "starting_structure": "a calculated one from the Open Quantum Materials Database"}, "values": {"sites": {"Ir": {"isomer_shift_mm_per_s": 1.8, "quadrupole_splitting_mm_per_s": -8.65, "Vzz_1e21_V_per_m2": -56.1, "asymmetry": 0.05, "Vzz_axis": "at right angles to c (towards a neighbouring N)"}}}, "ground_state": {"method": "r²SCAN", "program": "dft", "energy_above_hull_meV_per_atom": 0, "magnetic_order": "none"}, "notes_on_the_results": {"notes": ["The parameters are for atoms at rest. Velocities are for the γ ray of 73 keV. The splitting has the sign of eQVzz, for the ground level's tabulated quadrupole moment Q of +751 mb (Stone, IAEA, INDC(NDS)-0833, 2021).", "By Löwdin's projections in the DFT code, Ir's d orbitals hold 7.75 electrons, and dxy + dx²−y² − (dxz + dyz)/2 − dz² is +1.03, with z along the axis of Vzz. These counts move charge from anions to cations, so they compare only between sites with like neighbours, and to about 0.03 electron. A positive imbalance makes Vzz more positive, but uneven p orbitals, which aren't counted, often outweigh it.", "The isomer shift is against Ir metal, from the density at the nucleus by a straight line that is fitted to the measured shifts of 7 sites. So few sites make the known error itself unsure, and five of them are complex ions, which we calculated in salts of our own choice."]}, "run_times": {"this_property": ["r²SCAN single point with electric field gradients (6 atoms, 3,872 k-points): 67 s on 4 vCPUs (Intel Xeon).", "r²SCAN single point with electric field gradients on a coarser k-mesh as a check (6 atoms, 1,728 k-points): 58 s on 4 vCPUs (Intel Xeon).", "r²SCAN single point (6 atoms, 800 k-points): 21 s on 4 vCPUs (AMD EPYC).", "Together these used 9.7 vCPU-minutes."]}}